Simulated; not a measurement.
{"formula": "Co(H2PO2)Cl·H2O", "space_group": "Pbca", "property": "band gap", "method": {"name": "HSE06, without phonons or spin–orbit coupling", "program": "dft", "known_error": "In our tests on 44 magnetic insulators of 3d metals, HSE06 missed the measured gap, mostly an edge of absorption, by 0.7 eV on average, and was usually too wide."}, "notes": ["Excitations within a partly filled d shell can absorb light far below this gap.", "The remaining notes are on the crystal's structure and ground state.", "r²SCAN+U+rVV10 can choose the wrong magnetic order, or give one to a crystal that really has none."], "caution": "The crystal's structure or ground state is in some doubt; see the notes after the results.", "structure": {"cell": {"a": 7.392, "b": 12.852, "c": 9.408}, "sites": [["Co", "8c", 0.1164, 0, 0.145], ["H", "8c", 0.0707, 0.5885, 0.0775], ["H", "8c", 0.1364, 0.7154, 0.284], ["H", "8c", 0.1989, 0.5902, 0.9407], ["H", "8c", 0.202, 0.2265, 0.4854], ["P", "8c", 0.2262, 0.656, 0.387], ["O", "8c", 0.0835, 0.5891, 0.4619], ["O", "8c", 0.118, 0.0958, 0.3205], ["O", "8c", 0.1965, 0.594, 0.0438], ["Cl", "8c", 0.1235, 0.1042, 0.7355]], "relaxed_in": "r²SCAN+U+rVV10 (U = 2.3 eV on Co)", "starting_structure": "a measured one from the Crystallography Open Database"}, "values": {"band_gap_eV": 4.82, "gap_type": "direct", "valence_top_at": "Γ", "conduction_bottom_at": "Γ", "least_direct_gap_eV": 4.82, "sizes_of_the_largest_moments_within_atomic_spheres_μB": {"Co": 2.62}}, "ground_state": {"method": "r²SCAN+U+rVV10", "program": "dft", "energy_above_hull_meV_per_atom": 15, "band_gap_eV": 3.7, "magnetic_order": "antiferromagnetic"}, "notes_on_the_results": {"notes": ["The remaining notes are on the crystal's structure and ground state.", "The lowest calculated mixture of competing phases rests on the fitted energy of Co, with which that metal's compounds are usually off by 0.1 eV for each of its atoms, and seldom by over 0.3. Alloys and other metal-rich compounds of Co are left out in r²SCAN+U+rVV10, and one of them might lower the mixture."]}, "run_times": {"this_property": ["HSE06 single point with band energies (80 atoms, 8 k-points, bands at 4 k-points, spin-polarised): 2.2 min on 32 vCPUs (AMD EPYC)."]}}